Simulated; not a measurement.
{"formula": "AuPb2", "space_group": "I4/mcm", "property": "relaxed structure and formation energy", "method": {"name": "r²SCAN", "program": "dft", "known_error": "On alloys and other crystals with few anions or none in our tests, it missed measured formation enthalpies by 0.05 eV per atom and volumes by 1.5% on average. Its competing phases and elements may have used one too. Put on one zero, their energies agreed within 0.13 meV per atom in nine of ten, but about one magnetic run in fifty ended in another state."}, "notes": ["A learned potential took the relaxation's first steps, and DFT finished it. No distortion of lower symmetry was looked for, except any that an order of spins or orbitals brings, so the crystal may be unstable against one.", "The hull is built from a list of measured and predicted phases of these elements, in the same method. Most of those were relaxed by a learned potential and then loosely by DFT, which in a few left the potential's cell as it was.", "In our tests the cohesive energies of 22 transition metals missed by 0.4 eV per atom on average, and a compound carries its elements' errors in proportion.", "Without spin–orbit coupling, which lowers free atoms of Tl, Pb, Bi and Po, the cohesive energy is too high.", "The states at the Fermi level are averaged over about 0.1 eV.", "The formation energy is relative to fcc Au and fcc Pb."], "values": {"formation_energy_eV_per_atom": -0.084, "energy_above_hull_meV_per_atom": 0, "cohesive_energy_eV_per_atom": 3.1, "band_gap_eV": 0.0, "states_at_fermi_level_per_eV_per_atom": 0.34, "unenhanced_sommerfeld_coefficient_mJ_per_K2_per_mol_of_atoms": 0.8, "density_g_per_cm3": 12.9, "volume_Å3_per_atom": 26.22, "magnetic_order": "none", "formation_energy_with_spin_orbit_eV_per_atom": -0.041, "band_gap_with_spin_orbit_eV": 0.0, "states_at_fermi_level_with_spin_orbit_per_eV_per_atom": 0.35, "dimensions_of_bonding": 3, "is_polar": false, "nearest_neighbours_Å": {"Au–Au": 2.87, "Au–Pb": 3.13}, "neighbours": {"Au": "2 Au at 2.87 Å and 8 Pb at 3.13 Å", "Pb": "4 Au at 3.13 Å and 7 Pb (1 at 3.35, 2 at 3.43 and 4 at 3.72 Å)"}, "lowest_mixture_of_other_formulas": [{"formula": "AuPb3", "space_group": "C2", "share_of_atoms": 0.667, "formation_energy_eV_per_atom": -0.065, "structure_is_from": "the Materials Project"}, {"formula": "AuPb", "space_group": "P6_3/mmc", "share_of_atoms": 0.333, "formation_energy_eV_per_atom": -0.107, "structure_is_by_analogy": true}], "energy_above_that_mixture_meV_per_atom": -6}, "measured": ["Measured at an unlisted temperature: a = 7.310 Å and c = 5.644 Å (Wyckoff, Crystal Structures, volume 1, 1963; COD 9009123). The relaxed volume is 4.3% larger. In the measured cell, the relaxed fractional coordinates put every atom within 0.07 Å of its measured place.", "The measured enthalpy of formation is −0.0332 eV per atom, at 298 K, by solution calorimetry in liquid lead, taken here to be of the form with space group I4/mcm (Bouhajib et al., Journal of Alloys and Compounds, 1999).", "The measured superconducting critical temperature is 3.15 K (quoted by Subotić et al., MRS Advances, 2022).", "A measured enthalpy of formation is usually for about 298 K, and from the elements in their standard states. It includes zero-point motion and the heat that the compound and its elements take up from 0 K, which a calculated formation energy leaves out.", "Measured: band gap 0 eV (a metal, no gap).", "Measured: formation enthalpy -1.5 kcal/mol (298 K).", "Measured: formation enthalpy -9.601 kJ/mol (298 K, drop solution calorimetry in liquid lead).", "Measured: formation enthalpy -0.0332 eV per atom (at 298 K, by solution calorimetry in liquid lead).", "Measured: volume 25.13 Å³/atom (diffraction)."], "structure": {"cell": {"a": 7.403, "c": 5.742}, "sites": [["Au", "4a", 0, 0, 0.25], ["Pb", "8h", 0.1602, 0.6602, 0]], "relaxed_in": "r²SCAN", "before_relaxation": {"source": "a measured one from the Crystallography Open Database", "space_group": "I4/mcm", "cell": {"a": 7.31, "c": 5.644}, "sites": [["Au", "4a", 0, 0, 0.25], ["Pb", "8h", 0.167, 0.667, 0]]}}, "notes_on_the_results": {"notes": ["The values with spin–orbit coupling rest on a further run, with no atom moved. All the others leave it out. In our tests on four compounds of Pb, formation energies lay 0.12 eV per atom below measured enthalpies on average without the coupling, and 0.03 below with it. The coupling's change in the states at the Fermi level is only rough, above all near a band's edge, since its tetrahedra aren't corrected for the bands' curvature.", "Learned potentials relaxed some other structures of this formula and put them higher, and DFT didn't calculate them, so one may still be lower. The nearest is in space group Pbca, and is estimated to lie about 35 meV per atom higher.", "The relaxed crystal is itself among the listed phases, one from the Materials Project, and the Materials Project or the COD lists a sample in its space group.", "No lower state came from starting with parallel spins."]}, "run_times": {"relaxation_and_ground_state": ["r²SCAN single point, 5 runs (6 atoms): from 4 s (192 k-points, spin-polarised, light settings) to 13 s (9×9×9 k-mesh) on 4 vCPUs (AMD EPYC), summing to 40 s.", "r²SCAN relaxation (6 atoms, 256 k-points, 6 steps): 17 s on 4 vCPUs (AMD EPYC).", "r²SCAN relaxation (6 atoms, 9×9×9 k-mesh, 4 steps): 7 s on 16 vCPUs (AMD EPYC).", "r²SCAN single point with band energies (6 atoms, 7×7×7 k-mesh, bands at 149 k-points): 18 s on 4 vCPUs (AMD EPYC).", "r²SCAN single point with density of states (6 atoms, 5×5×5 k-mesh, 10×10×10 k-mesh for the density of states): 12 s on 4 vCPUs (AMD EPYC).", "r²SCAN+SOC single point with density of states (6 atoms, 5×5×5 k-mesh, 10×10×10 k-mesh for the density of states): 11 s on 16 vCPUs (AMD EPYC).", "Together these used 11 vCPU-minutes."]}}